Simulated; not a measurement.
{"formula": "Ca3Ga2P4", "space_group": "C2/c", "property": "self-trapping of a carrier as a small polaron", "of": {"carrier": "electron"}, "method": {"name": "r²SCAN supercell at one k-point, searched from several distortions in PBEsol, with the carrier's self-interaction avoided by taking its energy from an orbital of the distorted, neutral cell and its forces from a run with a twentieth of it", "program": "VASP 6.6.1, with our DFT code for the permittivities", "known_error": "In 34 cases in oxides and halides, of which only three were free holes, it agreed with measurement on whether a carrier traps itself."}, "notes": ["A starting distortion around a single atom was calculated for Ca and Ga, and for no other element.", "Only a few of the crystal's bonds and sites were distorted, so a trap elsewhere isn't ruled out.", "The remaining notes are on the crystal's structure and ground state.", "The gap in r²SCAN is typically 20 to 30% too narrow, by our tests."], "structure": {"cell": {"a": 12.619, "b": 9.851, "c": 6.454, "beta": 91.02}, "sites": [["Ca", "4e", 0, 0.1004, 0.25], ["Ca", "8f", 0.1215, 0.3728, 0.9759], ["Ga", "8f", 0.2026, 0.1213, 0.5918], ["P", "8f", 0.1141, 0.3279, 0.4785], ["P", "8f", 0.1539, 0.088, 0.9382]], "relaxed_in": "r²SCAN", "starting_structure": "a calculated one from the Materials Project"}, "values": {"trapping_energy_eV": 0.0}, "ground_state": {"method": "r²SCAN", "program": "our DFT code", "energy_above_hull_meV_per_atom": 0, "magnetic_order": "none"}, "notes_on_the_results": {"notes": ["The supercell has 54 atoms, and its images lie 9.9 Å apart. In that cell, at one mean-value k-point, away from Γ, VASP relaxed four starting distortions with PBEsol, in which none bound the electron, and then the likeliest of them with r²SCAN. In r²SCAN, at that k-point, the undistorted cell's lowest empty orbital is 43% on Ga, 39% on Ca and 18% on P, counting only what lies within spheres about the atoms, which would miss much of it if it is s-like.", "No self-trapped electron was found. From the likeliest starting structure it spread too far to count as localised in both functionals, even when the forces that it exerts on the atoms were artificially increased. So the trapping energy is given as 0. A large polaron, wider than the cell, isn't ruled out."]}, "run_times": {"this_property": ["Our DFT code, r²SCAN single point (18 atoms, 24 k-points): 9 s on 4 vCPUs (AMD EPYC).", "Our DFT code, r²SCAN DFPT Γ-point phonons, permittivity and Born charges with their ground state (18 atoms, 72 k-points, further k-points of its own for the field's response): 3.2 min on 16 vCPUs (AMD EPYC).", "pydefect, finite-size charge corrections: 5 s on 4 vCPUs (Intel Xeon)."]}}